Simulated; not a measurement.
{"formula": "Ba2Ag2CoO2Se2", "space_group": "I4/mmm", "property": "surface energy and band edges", "of": {"face": "(1 0 3)", "termination": "half a plane of OSe2, with BaAg at 0.91 Å beneath it as cut"}, "method": {"name": "r²SCAN on a slab", "program": "dft", "known_error": "Magnets with a gap are untested, and on ten faces of other crystals ionisation energies were on average 0.8 eV too low in r²SCAN and 0.4 eV off in HSE06, and up to 1.7 and 1.1 too low."}, "notes": ["The slab was started in the crystal's magnetic order, and no other was tried at the face.", "The band edges are the crystal's own, and leave out the face's states in the gap.", "The moments are sizes, for each element's outermost atoms, however deep those lie. Each is within a sphere whose radius is about 0.4 of its atom's shortest bond, so a change in that bond at the face changes the value by that alone.", "The cut leaves half of one plane on each side, and a face that ends in a whole plane can have very different values.", "The slab's atoms weren't shaken in DFT, so any distortion that orders the orbitals at the face may have been missed. In our tests with a U on six faces whose ions have a choice of orbitals, shaking lowered two surface energies, by 12 and 23%.", "The slab is bare and stoichiometric. A learned potential (PET-OMat) chose its cut and starting positions, from which r²SCAN relaxed it, with its middle held. A reconstruction may have been missed.", "The remaining notes are on the crystal's structure and ground state.", "r²SCAN can choose the wrong magnetic order, or give one to a crystal that really has none."], "caution": "Some of these results are doubtful; see the notes after them.", "values": {"surface_energy_J_per_m2": 0.67, "ionisation_energy_eV": 4.72, "electron_affinity_eV": 3.51, "gap_at_face_eV": 0.66, "filled_surface_states_above_valence_top_eV": 0.55, "tensile_surface_stress_averaged_over_directions_N_per_m": -0.9, "outer_atoms_move_out_from_slab_middle_A": {"Se": {"least": -0.01, "greatest": 0.31}, "O": -0.56}, "moment_within_spheres_of_topmost_atoms_μB": {"Co": 2.19}, "their_moment_within_spheres_in_the_crystal_μB": {"Co": 2.43}}, "structure": {"cell": {"a": 4.202, "c": 20.323}, "sites": [["Ag", "4d", 0, 0.5, 0.25], ["Ba", "4e", 0, 0, 0.4134], ["Co", "2a", 0, 0, 0], ["O", "4c", 0, 0.5, 0], ["Se", "4e", 0, 0, 0.1616]], "relaxed_in": "r²SCAN", "starting_structure": "a measured one from the Crystallography Open Database", "slab": {"atoms": 90, "thickness_A": 17.9, "surface_cell": {"a": 8.4, "b": 12.14, "gamma": 80.0}}}, "ground_state": {"method": "r²SCAN", "program": "dft", "energy_above_hull_meV_per_atom": 62, "magnetic_order": "antiferromagnetic"}, "notes_on_the_results": {"notes": ["Relaxing forms new Ag–Ag bonds of 3.04 Å in place of severed ones.", "It moves Ag atoms by up to 1.5 Å, so the values are of a face that has rearranged, and may no longer end as it was cut.", "A calculation of the band edges in HSE06 failed.", "The surface stress isn't converged with thickness: a thinner slab gives -0.7 N/m.", "The cut breaks 8.0 Ag–Se (2.76 Å), 8.0 Ba–O (2.74 Å), 8.0 Ba–Se (3.34 Å) and 2.0 Co–O (2.10 Å) bonds per nm², besides 4.0 Ag–Ag (2.97 Å) and 2.0 Co–Se (3.28 Å) contacts, for the two new faces together.", "Another cut of this face gives 0.59 J/m², as the mean of its two sides.", "The remaining notes are on the crystal's structure and ground state.", "Without a U, the gap in r²SCAN of a compound with moments on an open d shell can be several times too narrow."]}, "run_times": {"this_property": ["The learned potential PET-OMat, first guess at the structure, which DFT may not use (18 atoms): 14 s on 4 vCPUs (AMD EPYC).", "The learned potential PET-OMat, screening and relaxations of candidate slabs, 5 runs: from 1.7 min (at most 96 atoms, 1 face) to 6.0 min (at most 96 atoms, 11 faces) on 16 vCPUs (AMD EPYC), summing to 17 min.", "r²SCAN relaxation in a fixed cell, 10 runs (spin-polarised, cell with vacuum): from 57 s (36 atoms, 9 k-points, 6 steps) to 36 min (90 atoms, 6 k-points, 9 steps) on 16 vCPUs (AMD EPYC), summing to 2.0 h.", "r²SCAN single point, 20 runs (spin-polarised): from 35 s (36 atoms, 9 k-points, cell with vacuum) to 42 min (90 atoms, 12 k-points, cell with vacuum) on 16 vCPUs (AMD EPYC), summing to 3.1 h.", "r²SCAN single point, 2 runs (18 atoms, spin-polarised): 3.8 min (48 k-points) and 6.8 min (42 k-points) on 4 vCPUs (AMD EPYC).", "r²SCAN single point with band energies, 5 runs (spin-polarised, cell with vacuum): from 5.3 min (54 atoms, 25 k-points, bands at 28 k-points) to 46 min (90 atoms, 12 k-points, bands at 17 k-points) on 16 vCPUs (AMD EPYC), summing to 2.1 h.", "r²SCAN single point with band energies (18 atoms, 20 k-points, bands at 1 k-point, spin-polarised): 33 s on 4 vCPUs (AMD EPYC).", "HSE06 single point with band energies (18 atoms, 20 k-points, bands at 1 k-point, spin-polarised): 70 s on 16 vCPUs (AMD EPYC).", "HSE06 single point, out of memory (72 atoms, 4 k-points, spin-polarised, cell with vacuum): 12 s on 16 vCPUs (AMD EPYC).", "HSE06 single point (36 atoms, 9 k-points, spin-polarised, cell with vacuum): 1.7 h on 16 vCPUs (AMD EPYC).", "HSE06 single point, with its SCF unconverged, 2 runs (36 atoms, 9 k-points, spin-polarised, cell with vacuum): 10 to 17 min each on 16 vCPUs (AMD EPYC).", "HSE06 single point, with its SCF unconverged, 2 runs (54 atoms, 4 k-points, spin-polarised, cell with vacuum): 18 to 32 min each on 32 vCPUs (AMD EPYC).", "HSE06 single point, unfinished (54 atoms, 4 k-points, spin-polarised, cell with vacuum): 5.0 h on 32 vCPUs (AMD EPYC).", "Together these used 343 vCPU-hours.", "These runs were for 5 cuts of its faces together."]}}